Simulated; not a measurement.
{"formula": "Rb5Tc2O6", "space_group": "C2/c", "property": "relaxed structure and formation energy", "method": {"name": "r²SCAN", "program": "dft", "known_error": "On oxides and halides in our tests, it missed measured formation enthalpies by 0.07 eV per atom and volumes by 1% on average. Its competing phases and elements may have used any of our builds. Put on one zero, their energies agreed within 0.13 meV per atom in nine of ten, but about one magnetic run in fifty ended in another state."}, "notes": ["The hull is built from a list of measured and predicted phases of these elements, in the same method. Most of those were relaxed by a learned potential and then loosely by DFT, which in a few left the potential's cell as it was.", "In our tests the cohesive energies of 22 transition metals missed by 0.4 eV per atom on average, and a compound carries its elements' errors in proportion.", "The density takes Tc's mass number as 98.", "A label such as Rb1 counts that element's sites, in the structure's order.", "The formation energy is relative to bcc Rb, hcp Tc and O₂ molecules.", "Technetium has no stable isotope, so this crystal is radioactive.", "r²SCAN can choose the wrong magnetic order, or give one to a crystal that really has none."], "caution": "Some of these results are doubtful; see the notes after them.", "values": {"formation_energy_eV_per_atom": -1.609, "energy_above_hull_meV_per_atom": 0, "cohesive_energy_eV_per_atom": 4.17, "band_gap_eV": 0.4, "gap_is_direct": false, "least_direct_gap_eV": 0.42, "density_g_per_cm3": 4.33, "volume_Å3_per_atom": 21.23, "magnetic_order": "ferromagnetic", "kind_of_order_is_decided_in_this_method": false, "net_moment_μB_per_formula_unit": 1.0, "dimensions_of_bonding": 3, "is_polar": false, "nearest_neighbours_Å": {"Tc–O": 1.85, "Rb–O": 2.81}, "neighbours": {"Rb1": "6 O (2 at 2.92, 2 at 3.01 and 2 at 3.09 Å) [distorted RbO₆ trigonal prism]", "Rb2": "6 O at 2.83 to 2.99 Å", "Rb3": "6 O (5 at 2.81 to 3.03 and 1 at 3.76 Å), 1 Tc at 3.51 Å and 1 Rb at 3.54 Å [distorted RbO₆ trigonal prism; 2 more O at 4.31 to 4.39 Å]", "Tc": "3 O (2 at 1.85 and 1 at 1.86 Å) and 1 Tc at 2.27 Å [TcO₃, with angles of 108, 110 and 115°]", "O1 and O2": "1 Tc at 1.85 to 1.86 Å and 5 Rb at 2.83 to 3.09 Å", "O3": "1 Tc at 1.85 Å and 5 Rb (4 at 2.81 to 2.97 and 1 at 3.76 Å)"}, "shortest_distances_of_other_pairs_Å": {"Rb–Tc": 3.45}, "lowest_mixture_of_other_formulas": [{"formula": "Rb3TcO4", "space_group": "Pmn2_1", "share_of_atoms": 0.615, "formation_energy_eV_per_atom": -1.715, "structure_is_by_analogy": true}, {"formula": "Rb3TcO3", "space_group": "P2_1/m", "share_of_atoms": 0.359, "formation_energy_eV_per_atom": -1.507, "structure_is_from": "Alexandria"}, {"formula": "Tc", "share_of_atoms": 0.026}], "energy_above_that_mixture_meV_per_atom": -12}, "structure": {"cell": {"a": 11.343, "b": 7.611, "c": 13.314, "beta": 106.18}, "sites": [["Rb", "4e", 0, 0.0999, 0.25], ["Rb", "8f", 0.0668, 0.2511, 0.0021], ["Rb", "8f", 0.1566, 0.4039, 0.723], ["Tc", "8f", 0.2436, 0.389, 0.4682], ["O", "8f", 0.0828, 0.416, 0.3873], ["O", "8f", 0.1539, 0.0674, 0.6162], ["O", "8f", 0.2123, 0.0277, 0.9133]], "relaxed_in": "r²SCAN", "before_relaxation": {"source": "a guess, made by putting other elements into another crystal's structure, and relaxing or resizing it with learned potentials", "space_group": "P1", "cell": {"a": 6.849, "b": 6.92, "c": 13.384, "alpha": 76.5, "beta": 76.19, "gamma": 69.17}, "sites": [["Rb", "1a", 0, 0, 0], ["Rb", "1a", 0.049, 0.3971, 0.7767], ["Rb", "1a", 0.1491, 0.85, 0.499], ["Rb", "1a", 0.2979, 0.3186, 0.0556], ["Rb", "1a", 0.4186, 0.74, 0.786], ["Rb", "1a", 0.4693, 0.1426, 0.5574], ["Rb", "1a", 0.543, 0.8992, 0.2805], ["Rb", "1a", 0.6353, 0.6804, 0.0385], ["Rb", "1a", 0.8241, 0.4826, 0.5318], ["Rb", "1a", 0.8963, 0.2622, 0.2818], ["Tc", "1a", 0.0957, 0.726, 0.2484], ["Tc", "1a", 0.3441, 0.4375, 0.3133], ["Tc", "1a", 0.5888, 0.1923, 0.812], ["Tc", "1a", 0.8789, 0.9429, 0.7485], ["O", "1a", 0.0758, 0.0706, 0.6725], ["O", "1a", 0.2121, 0.2471, 0.3929], ["O", "1a", 0.2325, 0.9143, 0.1701], ["O", "1a", 0.3944, 0.0633, 0.891], ["O", "1a", 0.4763, 0.5117, 0.3971], ["O", "1a", 0.4986, 0.3748, 0.6957], ["O", "1a", 0.5289, 0.3446, 0.1964], ["O", "1a", 0.6669, 0.3197, 0.8966], ["O", "1a", 0.802, 0.8165, 0.6626], ["O", "1a", 0.9111, 0.8211, 0.3649], ["O", "1a", 0.9659, 0.761, 0.8659], ["O", "1a", 0.9681, 0.647, 0.1636]]}}, "notes_on_the_results": {"notes": ["DFT reaches this structure both by itself and after a learned potential has taken the relaxation's first steps. No distortion of lower symmetry was looked for, except any that an order of spins or orbitals brings, so the crystal may be unstable against one.", "Another state ties with parallel spins, which are shown by convention.", "The crystal's relaxation began in space group P1 with 26 atoms in the primitive cell, and ended within 0.03 Å of the higher symmetry of space group C2/c.", "No other structure of this formula was found to lie lower.", "The magnetic order is undecided, since the lowest states are too close to rank with confidence.", "The gap depends on the order: in r²SCAN and on the same k-points, another state, with opposed spins and no net moment, has a gap that is 0.13 eV wider.", "The band gap is indirect, from Γ to a point near k = (0.01, 0.31, −0.01). At their nearest, the two edges' k-points lie 0.25 Å⁻¹ apart. Both edges of the gap belong to the majority spin. The least direct gap within one spin lies at Γ. Here k is in the reciprocal axes of the conventional cell.", "In r²SCAN, a gap as narrow as this crystal's is often half the real one, or less."]}, "run_times": {"relaxation_and_ground_state": ["The learned potential PET-MAD, first guess at the structure, which DFT may not use (26 atoms): 20 s on 4 vCPUs (AMD EPYC).", "r²SCAN single point, 17 runs: from 13 s to 89 s (both of those: 26 atoms, 24 k-points, spin-polarised, light settings) on 16 vCPUs, summing to 9.6 min.", "r²SCAN relaxation, 8 runs: from 53 s (26 atoms, 24 k-points, spin-polarised, 7 steps) to 6.5 min (52 atoms, 24 k-points, spin-polarised, 8 steps) on 16 vCPUs, summing to 16 min.", "r²SCAN single point with band energies, 2 runs (26 atoms, 96 k-points, spin-polarised): 2.1 min (bands at 22 k-points) and 3.9 min (bands at 143 k-points) on 16 vCPUs (Intel Xeon).", "Together these used 8.5 vCPU-hours."]}}